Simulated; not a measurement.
{"formula": "SrPb2SnCl8", "space_group": "Pmmm", "property": "spin–orbit splittings at the band edges", "method": {"name": "r²SCAN with spin–orbit coupling", "program": "dft", "known_error": "In our tests on 11 semiconductors with no atom heavier than tellurium, r²SCAN's split-off energies were typically 5% under the measured ones (in Carrier and Wei, arXiv:cond-mat/0403409), while its gaps are usually too narrow, and its spin splittings have had only one test against measurement (Sakano et al., arXiv:1205.3005)."}, "notes": ["The bands, and so the gap, were made self-consistent with spin–orbit coupling, with no atom moved.", "The crystal has an inversion, which with time reversal keeps every level twofold, so no band's spins are split.", "The ground state's gap with the coupling is from another run, whose band edges were sought in another way.", "Coordinates of k are in the reciprocal axes of the conventional cell.", "The remaining notes are on the crystal's structure and ground state.", "Without spin–orbit coupling, the gap in r²SCAN+rVV10 of a halide of Tl or Pb is typically about 10% too narrow.", "With spin–orbit coupling a gap in r²SCAN+rVV10 is usually too narrow, so it needn't be nearer the real one than the gap without."], "caution": "The crystal's structure or ground state is in some doubt; see the notes after the results.", "structure": {"cell": {"a": 4.911, "b": 6.935, "c": 9.788}, "sites": [["Sr", "1a", 0, 0, 0], ["Pb", "2t", 0.5, 0.5, 0.2513], ["Sn", "1c", 0, 0, 0.5], ["Cl", "2o", 0.5, 0.2494, 0], ["Cl", "2p", 0.5, 0.2463, 0.5], ["Cl", "4u", 0, 0.2484, 0.2521]], "relaxed_in": "r²SCAN+rVV10", "starting_structure": "a calculated one from the Alexandria database"}, "values": {"r²SCAN_gap_without_the_coupling_eV": 3.39, "r²SCAN_gap_with_the_coupling_eV": 2.89, "valence_top_at": "zone-boundary point k = (0.5, 0.5, 0)", "conduction_bottom_at": "zone-boundary point k = (0, 0.5, 0)", "valence_spin_splitting_meV": 0, "valence_spin_splitting_coefficient_α_eV_Å": 0, "conduction_spin_splitting_meV": 0, "conduction_spin_splitting_coefficient_α_eV_Å": 0}, "ground_state": {"method": "r²SCAN+rVV10", "program": "dft", "energy_above_hull_meV_per_atom": 39, "magnetic_order": "none"}, "notes_on_the_results": {"notes": ["Without the coupling, neither edge is a threefold level that lies clear of the other bands, so no split-off energy is given.", "The remaining notes are on the crystal's structure and ground state.", "The crystal's relaxation moved far from the starting structure.", "The crystal's relaxation began in space group P2/m with 12 atoms in the primitive cell, and ended within 0.03 Å of the higher symmetry of space group Pmmm."]}, "run_times": {"this_property": ["r²SCAN single point, 2 runs (12 atoms): 11 s (36 k-points) and 27 s (120 k-points) on 4 vCPUs (Intel Xeon).", "r²SCAN single point with band energies (12 atoms, 36 k-points, bands at 75 k-points): 14 s on 16 vCPUs (Intel Xeon).", "r²SCAN single point with band energies (12 atoms, 36 k-points, bands at 10 k-points): 13 s on 4 vCPUs (Intel Xeon).", "r²SCAN+SOC single point with band energies (12 atoms, 36 k-points, with a search for the band edges over many further k-points): 27 s on 16 vCPUs (Intel Xeon).", "Together these used 14 vCPU-minutes."]}}